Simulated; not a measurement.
{"formula": "Pb3Mn2PaO9", "space_group": "P-3m1", "property": "relaxed structure and formation energy", "method": {"name": "r²SCAN+U (U = 1.7 eV on Mn)", "program": "dft", "known_error": "On oxides and halides with a U in our tests, it missed measured formation enthalpies by 0.03 eV per atom and volumes by 1% on average."}, "notes": ["A learned potential took the relaxation's first steps, and DFT finished it. No distortion of lower symmetry was looked for, except any that an order of spins or orbitals brings, so the crystal may be unstable against one.", "The values with spin–orbit coupling rest on a further run, with no atom moved and the spins started along c. All the others leave it out. With Pa to Cm we haven't tested the coupling's effect on the formation energy against measurement, and it can differ much between functionals and between programs.", "The hull is built from a list of measured and predicted phases of these elements, in the same method. Most of those were relaxed by a learned potential and then loosely by DFT, which in a few left the potential's cell as it was.", "The energies of the metals with a U, and of O₂, F₂ and Cl₂, each have a shift that is fitted to measured formation enthalpies.", "The states at the Fermi level are averaged over about 0.1 eV.", "A label such as Pb1 counts that element's sites, in the structure's order.", "The formation energy is relative to fcc Pb, Mn's fitted energy, tetragonal Pa and O₂'s fitted energy.", "Our list of phases has no other structure of this formula, so none was compared.", "Few compounds of Pa have been made, so a missing competing phase is likelier than usual.", "Protactinium has no stable isotope, so this crystal is radioactive.", "r²SCAN+U can choose the wrong magnetic order, or give one to a crystal that really has none."], "caution": "Some of these results are doubtful; see the notes after them.", "values": {"formation_energy_eV_per_atom": -2.116, "energy_above_hull_meV_per_atom": 77, "band_gap_eV": 0.0, "states_at_fermi_level_per_eV_per_atom": 0.07, "unenhanced_sommerfeld_coefficient_mJ_per_K2_per_mol_of_atoms": 0.16, "density_g_per_cm3": 9.14, "volume_Å3_per_atom": 13.41, "magnetic_order": "ferromagnetic", "kind_of_order_is_decided_in_this_method": true, "net_moment_μB_per_formula_unit": 7.0, "formation_energy_with_spin_orbit_eV_per_atom": -2.059, "band_gap_with_spin_orbit_eV": 0.0, "states_at_fermi_level_with_spin_orbit_per_eV_per_atom": 0.07, "dimensions_of_bonding": 3, "is_polar": false, "nearest_neighbours_Å": {"Mn–O": 1.92, "Pa–O": 2.16, "Pb–O": 2.52}, "neighbours": {"Pb1": "12 O (6 at 2.81 and 6 at 2.84 Å) [PbO₁₂ cuboctahedron]", "Pb2": "9 O (3 at 2.52 and 6 at 2.86 Å) [3 more O at 3.43 Å]", "Mn": "6 O (3 at 1.92 and 3 at 2.02 Å) [MnO₆ octahedron]", "Pa": "6 O at 2.16 Å [PaO₆ octahedron, angles 85 to 95°]", "O1": "2 Mn at 2.02 Å (180° apart) and 4 Pb (2 at 2.52 and 2 at 2.84 Å)", "O2": "1 Mn at 1.92 Å, 1 Pa at 2.16 Å and 3 Pb (1 at 2.81 and 2 at 2.86 Å)"}, "shortest_distances_of_other_pairs_Å": {"Pb–Mn": 3.11, "Pb–Pa": 3.6, "Pb–Pb": 3.8}, "lowest_mixture_of_other_formulas": [{"formula": "PbMnO3", "space_group": "R-3", "share_of_atoms": 0.417, "formation_energy_eV_per_atom": -1.699, "structure_is_from": "Alexandria"}, {"formula": "PbPa2O6", "space_group": "P-3m1", "share_of_atoms": 0.3, "formation_energy_eV_per_atom": -3.414, "structure_is_by_analogy": true}, {"formula": "PbO", "space_group": "P4/nmm", "share_of_atoms": 0.167, "formation_energy_eV_per_atom": -1.322, "structure_is_from": "the Materials Project"}, {"formula": "Mn3O4", "space_group": "I4_1/amd", "share_of_atoms": 0.117, "formation_energy_eV_per_atom": -2.061}], "energy_above_that_mixture_meV_per_atom": 77}, "structure": {"cell": {"a": 5.678, "c": 7.203}, "sites": [["Pb", "1a", 0, 0, 0], ["Pb", "2d", "1/3", "2/3", 0.2662], ["Mn", "2d", "1/3", "2/3", 0.8351], ["Pa", "1b", 0, 0, 0.5], ["O", "3e", 0.5, 0, 0], ["O", "6i", 0.1711, 0.8289, 0.687]], "relaxed_in": "r²SCAN+U (U = 1.7 eV on Mn)", "before_relaxation": {"source": "a calculated one from the Alexandria database", "space_group": "P-3m1", "cell": {"a": 5.751, "c": 7.272}, "sites": [["Pb", "1a", 0, 0, 0], ["Pb", "2d", "1/3", "2/3", 0.2659], ["Mn", "2d", "1/3", "2/3", 0.8337], ["Pa", "1b", 0, 0, 0.5], ["O", "3e", 0.5, 0, 0], ["O", "6i", 0.1698, 0.8302, 0.6848]]}}, "notes_on_the_results": {"notes": ["Through its 12 O, Pb1 shares faces with 6 Pb, 6 Mn and 2 Pa, and corners with 6 Pb. Through its 9 O, Pb2 shares faces with 3 Pb and 4 Mn, edges with 3 Pa, and corners with 9 Pb. Through its 6 O, Mn shares faces with 7 Pb, and corners with 3 Mn (Mn–O–Mn 180°) and 3 Pa. Through its 6 O, Pa shares faces with 2 Pb, edges with 6 Pb, and corners with 6 Mn.", "The gap depends on the magnetic order: on the k-points of the final runs in r²SCAN+U, an order with opposed spins at +4.8 meV per Mn has a gap of about 0.9 eV, where the given order has none.", "A distortion to a lower symmetry strains the crystal by up to 1.5% and shifts atoms by up to 0.09 Å, which is averaged out in the structure that is given. Before that averaging, Mn has 6 O (2 at 1.88, 3 at 2.00 and 1 at 2.06 Å).", "Occupations of the d shells' natural orbitals, out of 1 for each spin, with U = 1.7 eV on Mn: Mn, majority 0.99 × 3, 0.76, 0.50 and minority 0.26, 0.22, 0.10, 0.09 × 2.", "The electrons with a U may settle in several states, and this is the lowest that a search found in this cell.", "It has no gap, as the valence and conduction bands overlap, by at least 0.24 eV.", "With spin–orbit coupling it has no gap, as the valence and conduction bands, of both spins together, overlap by at least 0.27 eV. Without it there is none, as they overlap by at least 0.24 eV. The two overlaps come from different k-points, so a change in them needn't all be the coupling's.", "The crystal comes out as a metal with its U, which suits insulators: a U favours moments, and an order of charges or orbitals that would open a gap can be missed."]}, "run_times": {"relaxation_and_ground_state": ["The learned potential PET-OMat, first guess at the structure, which DFT may not use (15 atoms): 10 s on 4 vCPUs (AMD EPYC).", "r²SCAN+U single point, 12 runs (spin-polarised): from 18 s (15 atoms, 144 k-points, light settings) to 1.8 min (15 atoms, 4×4×4 k-mesh) on 4 vCPUs, summing to 14 min.", "r²SCAN+U single point, 15 runs (spin-polarised): from 9 s (15 atoms, 240 k-points, light settings) to 3.5 min (30 atoms, 224 k-points) on 16 vCPUs (Intel Xeon), summing to 14 min.", "r²SCAN+U search for the lowest filling of the orbitals, 3 runs (spin-polarised, light settings): from 16 s to 1.7 min (both of those: 15 atoms, 18 k-points) on 4 vCPUs (Intel Xeon), summing to 2.9 min.", "r²SCAN+U relaxation, 5 runs (spin-polarised): from 45 s (15 atoms, 243 k-points, 6 steps) to 11 min (30 atoms, 96 k-points, 9 steps) on 16 vCPUs (Intel Xeon), summing to 28 min.", "r²SCAN+U single point with band energies, 4 runs (15 atoms, 480 k-points, spin-polarised): from 55 s (bands at 23 k-points) to 1.9 min (bands at 320 k-points) on 16 vCPUs (Intel Xeon), summing to 5.1 min.", "r²SCAN+U single point with density of states (15 atoms, 90 k-points, 720-point k-mesh for the density of states, spin-polarised): 33 s on 16 vCPUs (Intel Xeon).", "r²SCAN+U+SOC single point with density of states (15 atoms, 90 k-points, 720-point k-mesh for the density of states): 5.1 min on 16 vCPUs (Intel Xeon).", "r²SCAN+U+SOC single point with band energies (15 atoms, 90 k-points, bands at 19 k-points): 2.7 min on 16 vCPUs (Intel Xeon).", "Together these used 16 vCPU-hours."]}}